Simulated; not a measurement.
{"formula": "BaCu2SnS4", "space_group": "P3_121", "property": "point defect", "of": {"defect": "Sn vacancy"}, "method": {"name": "HSE06 supercell at one k-point, with the atoms held where r²SCAN left them after a search in PBEsol, and corrected for its size", "program": "VASP 6.6.1, with our DFT code for the band gap and the permittivities, and pydefect 0.10.1 for the correction"}, "notes": ["Charges from +2 to −4 were calculated, in a supercell of 72 atoms whose images lie 11.1 Å apart. There, at one mean-value k-point, away from Γ, VASP relaxed 46 defect structures with PBEsol, and then, with r²SCAN, the best at each charge that the defect held. A relaxation stops, often at its first step in the second functional, once it is predicted to gain under 4 meV more in the first or 8 meV in the second, and that gain is counted. One that runs out of steps may have up to 50 meV left. The size correction (after Kumagai and Oba) uses a static permittivity of 11.2 to 11.8 by axis.", "Only the nearest neighbours are listed, so longer bonds may be left out.", "The remaining notes are on the crystal's structure and ground state.", "r²SCAN puts Cu's and Ag's filled d levels too high, so such a compound's gap is typically 0.6 to 1.1 eV too narrow, and can close."], "caution": "Some of these results are doubtful; see the notes after them.", "values": {"host_band_gap_eV": 1.6, "stable_charges": null, "transition_levels": [{"charges": "+2/+1", "above_valence_band_eV": 0.02, "below_conduction_band_eV": 1.58}, {"charges": "+1/-1", "above_valence_band_eV": null, "below_conduction_band_eV": null}, {"charges": "-1/-3", "above_valence_band_eV": null, "below_conduction_band_eV": null}]}, "structure": {"cell": {"a": 6.389, "c": 15.718}, "sites": [["Ba", "3a", 0.4261, 0, "1/3"], ["Cu", "6c", 0.0635, 0.4321, 0.4214], ["Sn", "3b", 0.2945, 0, "5/6"], ["S", "6c", 0.0601, 0.5582, 0.0469], ["S", "6c", 0.1124, 0.7653, 0.502]], "relaxed_in": "r²SCAN", "starting_structure": "a calculated one from the Materials Project"}, "ground_state": {"method": "r²SCAN", "program": "our DFT code", "energy_above_hull_meV_per_atom": 0, "magnetic_order": "none"}, "notes_on_the_results": {"notes": ["VASP then ran HSE06 on seven of the defect's structures and on the perfect cell, with the atoms held. Those are the states that were stable in r²SCAN or might become so, and the hybrid hasn't tested any other charge. The valence-band top is the perfect cell's highest level, moved by r²SCAN's step from its k-point to the true top, and the gap of 1.6 eV is HSE06's by our DFT code. These values leave out spin–orbit coupling, which narrows the ground state's gap by 0.02 eV.", "At a charge of 0 and −2 it was run only without spin, between two states that have spin. So a lower state there may have been missed, and the level that skips it isn't settled.", "As the Fermi level rises through the gap, the defect's charge seems to go from +2 to +1, then −1, then −3. (+2/+1) lies 0.02 eV above the valence-band top and 1.58 eV below the conduction-band bottom. (+1/−1) isn't settled, and came out 0.85 eV above the valence-band top and 0.76 eV below the conduction-band bottom. It takes more than one electron at once (negative U), and there the charge 0 lies 0.27 eV higher. (−1/−3) isn't settled, and came out 1.51 eV above the valence-band top and 0.09 eV below the conduction-band bottom. It takes more than one electron at once (negative U), and there the charge −2 lies 0.35 eV higher.", "Counting from the valence-band top, the study from r²SCAN's energies, in the same gap, has (+2/+1) at 0.30 eV; (+1/0) at 0.45 eV; (0/−1) at 0.98 eV; (−1/−2) at 1.07 eV.", "At a charge of −3, with one unpaired electron and 50% of the atoms' spin on two S and one Cu, its 4 nearest S (at first 2.43 Å away) move by under 0.05 Å on average. At a charge of −1, with one unpaired electron and 53% of the atoms' spin on two S and one Cu, its 4 nearest S (at first 2.43 Å away) move by 0.1 to 0.5 Å inwards, and two S have formed a bond of 2.13 Å. At a charge of +1, with one unpaired electron and 70% of the atoms' spin on two S and one Cu, one S atom nearby moves 2.6 Å, into the empty site, and then has 2 S at 2.11 Å. At a charge of +2, one S atom nearby moves 2.5 Å, into the empty site, and then has 2 S at 2.09 Å.", "At a charge of −2 or above, the vacancy's holes can bond the anions around it in many ways. So further starting structures brought those anions together, or moved one towards the empty site. The most promising new structures, if any, were also relaxed in r²SCAN, and count where it finds them clearly lower. A still lower one isn't ruled out. That near the valence-band top, and at so high a charge, (+2/+1) may not lie in the gap at all, given the error of the correction for the cell's size. That near the conduction-band bottom, and at so high a charge, (−1/−3) may not lie in the gap at all, given the error of the correction for the cell's size. Not every starting structure settled in the search for a distortion that traps a hole at a charge of −2, so a lower state at a charge of −1 may have been missed.", "The study in r²SCAN has these doubts, which the hybrid hasn't tested. With the Fermi level at the conduction-band bottom, Cu on Sn's site and a distant vacancy of Cu together cost 2.2 eV less, so there this vacancy may turn into such a pair.", "In r²SCAN another spin lay about as low at a charge of 0. The hybrid wasn't run with that spin, so such a charge may be more stable than it seems here."], "on_the_method": {"known_error": "This sort of defect wasn't checked systematically, but donors' levels deeper than 0.1 eV were 0.3 eV from measured ones on average, and anion vacancies' 0.5 eV."}}, "run_times": {"this_property": ["Our DFT code, HSE06 single point with band energies (24 atoms, 36 k-points, bands at 1 k-point): 5.0 min on 16 vCPUs (AMD EPYC).", "Our DFT code, r²SCAN single point with band energies (24 atoms, 50 k-points, bands at 4 k-points): 34 s on 4 vCPUs (AMD EPYC).", "Our DFT code, r²SCAN DFPT Γ-point phonons, permittivity and Born charges with their ground state (24 atoms, 72 k-points, further k-points of its own for the field's response): 6.9 min on 16 vCPUs (Intel Xeon 6975P-C).", "pydefect, finite-size charge corrections, 53 runs: 2 to 3 s each on 4 vCPUs (AMD EPYC), summing to 2.4 min.", "Its runs, timed or not, include those on the perfect crystal, and the semilocal search for the defect's structures."]}}